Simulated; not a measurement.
{"formula": "LaFe4Sb12", "space_group": "Im-3", "property": "the elastic constants, and the bulk, shear and Young's moduli", "method": {"name": "small strains, starting from the crystal as relaxed in revTPSS", "program": "VASP 6.6.1", "run_in": "revTPSS", "as_run": ["VASP strained the relaxed crystal, in revTPSS."], "in_general": "The cell is strained slightly along each independent direction, its atoms are relaxed, and the elastic constants are read from the stresses, in the ground state's own method and magnetic order. The moduli are Hill's means for a dense polycrystal at 0 K. They say how a perfect crystal gives at first, and nothing of when it yields or breaks. Our DFT code, VASP or ABINIT gives the forces and stresses, and our own scripts fit the constants to them. Outside our DFT code they also relax the atoms, and they correct VASP's stress for its cutoff."}, "notes": ["VASP strained the relaxed crystal, in revTPSS."], "structure": {"cell": {"a": 9.129}, "sites": [["La", "2a", 0, 0, 0], ["Fe", "8c", 0.25, 0.25, 0.25], ["Sb", "24g", 0, 0.1641, 0.3346]], "relaxed_in": "revTPSS", "starting_structure": "a calculated one from the Materials Project"}, "values": {"bulk_modulus_in_GPa": null, "shear_modulus_in_GPa": null, "Young's_modulus_in_GPa": null}, "notes_on_the_results": {"notes": ["Stiffness: no result. A strained cell's calculation didn't finish."]}, "run_times": {"this_calculation": ["VASP, revTPSS single point (17 atoms, 4×4×4 k-mesh, spin-polarised, light settings): 19 min on 16 vCPUs (AMD EPYC).", "VASP, revTPSS single point, unfinished (34 atoms, 54 k-points, spin-polarised): 10 h on 16 vCPUs (AMD EPYC).", "The learned potential PET-OMat, finite-difference Hessian to precondition DFT's relaxation (17 atoms): 9 s on 4 vCPUs (Intel Xeon).", "VASP, revTPSS relaxation in a fixed cell for the elastic constants, unfinished (17 atoms, 8×8×8 k-mesh, spin-polarised): 10 h on 32 vCPUs (Intel Xeon).", "Together these used 485 vCPU-hours."]}}